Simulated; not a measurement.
{"formula": "Ca2LaZn3", "space_group": "Cmmm", "property": "orbital make-up of the electronic states", "method": {"name": "r²SCAN, with Löwdin's projections of the states", "program": "our DFT code", "known_error": "In our tests on 61 crystals, our DFT code and VASP agreed within 0.05 eV on a centre and 1 point on a share nine times in ten, but another choice of orbitals often changes a share by 10 to 60% of itself, and typically moves a centre by 0.1 eV, or by 0.3 for an early metal's d and 0.7 for a metal's p."}, "notes": ["Our DFT code projects the states on free atoms' orbitals, made orthogonal by Löwdin's method, and our own script averages over energy, so counts and shares are approximate.", "A shell's centre is the mean energy of the middle 80% of its filled states, over all its element's atoms, and its marks are the means around their 10% and 90% points. Its count includes its share of the bonds, so a formally empty shell has one too.", "In our tests against measurement (in arXiv:1505.05245 and arXiv:2007.11150), r²SCAN put the d states of Zn and Cd 1.6 to 3.2 eV too high.", "Energies are from the Fermi level, and states are counted down to −12 eV, or −17 for La 5d and Zn 3d. A shell may have gaps between its marks, so its centre is a mean and needn't be a level. Weight in a distant band can pull a mark far out, and the centre too.", "Densities of states are of both spins, and are converged to about 5%, except beside narrow peaks and in dips. Those at the Fermi level are averaged over about 0.1 eV, so beside a steep edge they take in its tail.", "The empty d shell of Ca is projected on for the shares, and not for the counts.", "The d shells of Ca and La are wide enough to take in part of the neighbours' states, so their weight in the filled states and at the Fermi level can be too high.", "The f shell of La is empty in the free atom, so its count is mixed in from other states, and its weight in the filled states and at the Fermi level depends much on the projection."], "caution": "Some of these results are doubtful; see the notes after them.", "structure": {"cell": {"a": 5.243, "b": 15.737, "c": 7.326}, "sites": [["Ca", "2a", 0, 0, 0], ["Ca", "2d", 0, 0, 0.5], ["Ca", "4i", 0, 0.3319, 0], ["La", "4j", 0, 0.3358, 0.5], ["Zn", "4l", 0, 0.5, 0.2517], ["Zn", "8n", 0, 0.1652, 0.2491]], "relaxed_in": "r²SCAN", "starting_structure": "a calculated one from the Alexandria database"}, "values": {"filled_shells": {"La 5d": {"electrons_per_atom": 3.1, "centre_eV": -1.6, "lower_mark_eV": -4.3, "upper_mark_eV": -0.3}, "La 4f": {"electrons_per_atom": 0.2, "centre_eV": -0.83, "lower_mark_eV": -3.8, "upper_mark_eV": -0.1}, "Zn 3d": {"electrons_per_atom": 10.0, "centre_eV": -7.21, "lower_mark_eV": -7.3, "upper_mark_eV": -7.1}}, "states_at_the_fermi_level_per_eV_per_atom": 0.67, "mean_states_per_eV_per_atom_in_ranges_from_the_fermi_level": {"−1.5 to 0 eV": 0.66, "−0.3 to 0 eV": 0.62, "0 to 0.3 eV": 0.71, "0 to 1.5 eV": 0.63}, "shares_at_the_fermi_level_percent": {"La 5d": 29, "Ca 3d": 25, "La 4f": 4, "Zn 3d": 1, "the rest": 41}, "states_at_the_fermi_level_per_eV_per_atom_of_its_element": {"Ca 3d": 0.5, "La 5d": 1.17, "La 4f": 0.16, "Zn 3d": 0.007}}, "ground_state": {"method": "r²SCAN", "program": "our DFT code", "energy_above_hull_meV_per_atom": 27, "magnetic_order": "none"}, "notes_on_the_results": {"notes": ["Within 1.5 eV of the Fermi level the density of states, per eV and atom and averaged over about 0.1 eV, is highest (0.77) at −0.80 eV. Within 1.5 eV of the Fermi level it is lowest (0.38) at the lower end of that range.", "The rest of the states lies in shells that aren't named, such as most elements' outer s, or in no orbital, as between the atoms. At the Fermi level it is so large that the named shells are a poor description. Most metals' empty p shells aren't projected on, so their neighbours' counts and shares take in part of that weight."]}, "run_times": {"this_property": ["Our DFT code, r²SCAN single point with density of states, 2 runs (12 atoms, 245 k-points, 1,521-point k-mesh for the density of states): 40 to 49 s each on 16 vCPUs (AMD EPYC).", "Of these, the runs added for the analysis of the shells (methods run: r²SCAN) used 13 vCPU-minutes.", "Of these, the runs added for the analysis of the Fermi level (methods run: r²SCAN) used 11 vCPU-minutes.", "A calculation may also rest on runs that weren't added for it."]}}